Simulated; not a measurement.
{"formula": "CaCuAg2Al2", "space_group": "Cmmm", "property": "relaxed structure and formation energy", "method": {"name": "r²SCAN", "program": "dft", "known_error": "On alloys and other crystals with few anions or none in our tests, it missed measured formation enthalpies by 0.05 eV per atom and volumes by 1.5% on average. Its competing phases and elements may have used any of our builds. Put on one zero, their energies agreed within 0.13 meV per atom in nine of ten, but about one magnetic run in fifty ended in another state."}, "notes": ["A learned potential took the relaxation's first steps, and DFT finished it. No distortion of lower symmetry was looked for, except any that an order of spins or orbitals brings, so the crystal may be unstable against one.", "The hull is built from a list of measured and predicted phases of these elements, in the same method. Most of those were relaxed by a learned potential and then loosely by DFT, which in a few left the potential's cell as it was.", "In our tests the cohesive energies of 22 transition metals missed by 0.4 eV per atom on average, and a compound carries its elements' errors in proportion.", "The states at the Fermi level are averaged over about 0.1 eV.", "The formation energy is relative to fcc Ca, fcc Cu, fcc Ag and fcc Al.", "Our list of phases has no other structure of this formula, so none was compared."], "values": {"formation_energy_eV_per_atom": -0.265, "energy_above_hull_meV_per_atom": 39, "cohesive_energy_eV_per_atom": 3.42, "band_gap_eV": 0.0, "states_at_fermi_level_per_eV_per_atom": 0.32, "unenhanced_sommerfeld_coefficient_mJ_per_K2_per_mol_of_atoms": 0.75, "density_g_per_cm3": 5.61, "volume_Å3_per_atom": 18.43, "magnetic_order": "none", "dimensions_of_bonding": 3, "is_polar": false, "nearest_neighbours_Å": {"Cu–Al": 2.5, "Ag–Al": 2.7, "Ca–Al": 3.19}, "neighbours": {"Ca": "6 Al (4 at 3.19 and 2 at 3.22 Å), 8 Ag at 3.42 Å and 4 Cu at 3.56 Å", "Cu": "4 Al at 2.50 Å, 4 Ag at 2.71 Å and 4 Ca at 3.56 Å [icosahedron]", "Ag": "4 Al at 2.70 Å, 2 Cu at 2.71 Å, 2 Ag at 2.88 Å and 4 Ca at 3.42 Å [distorted icosahedron]", "Al": "2 Cu at 2.50 Å, 4 Ag at 2.70 Å, 1 Al at 2.75 Å and 3 Ca (2 at 3.19 and 1 at 3.22 Å)"}, "lowest_mixture_of_other_formulas": [{"formula": "CaAg3Al2", "space_group": "Cmmm", "share_of_atoms": 0.5, "formation_energy_eV_per_atom": -0.275, "structure_is_by_analogy": true}, {"formula": "CaCu6Al5", "space_group": "Fddd", "share_of_atoms": 0.333, "formation_energy_eV_per_atom": -0.342, "structure_is_by_analogy": true}, {"formula": "Ca2Ag3Al", "space_group": "P6_3/mmc", "share_of_atoms": 0.167, "formation_energy_eV_per_atom": -0.317, "structure_is_from": "Alexandria"}], "energy_above_that_mixture_meV_per_atom": 39}, "structure": {"cell": {"a": 5.768, "b": 9.192, "c": 4.171}, "sites": [["Ca", "2a", 0, 0, 0], ["Cu", "2c", 0.5, 0, 0.5], ["Ag", "4f", 0.25, 0.25, 0.5], ["Al", "4i", 0, 0.3505, 0]], "relaxed_in": "r²SCAN", "before_relaxation": {"source": "a calculated one from the Open Quantum Materials Database", "space_group": "Cmmm", "cell": {"a": 5.808, "b": 9.258, "c": 4.206}, "sites": [["Ca", "2a", 0, 0, 0], ["Cu", "2c", 0.5, 0, 0.5], ["Ag", "4f", 0.25, 0.25, 0.5], ["Al", "4i", 0, 0.3495, 0]]}}, "notes_on_the_results": {"notes": ["No lower state came from starting with parallel spins."]}, "run_times": {"relaxation_and_ground_state": ["The learned potential PET-MAD, first guess at the structure, which DFT may not use (6 atoms): 13 s on 4 vCPUs (AMD EPYC).", "r²SCAN single point, 5 runs (6 atoms): from 7 s (96 k-points, spin-polarised) to 13 s (768 k-points) on 4 vCPUs (AMD EPYC), summing to 50 s.", "r²SCAN relaxation (6 atoms, 336 k-points, 5 steps): 19 s on 4 vCPUs (AMD EPYC).", "r²SCAN relaxation (6 atoms, 768 k-points, 4 steps): 10 s on 16 vCPUs (AMD EPYC).", "r²SCAN single point with band energies (6 atoms, 420 k-points, bands at 317 k-points): 7 s on 16 vCPUs (AMD EPYC).", "Together these used 10 vCPU-minutes."]}}